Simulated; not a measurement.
{"formula": "Ti2TaNb", "space_group": "F-43m", "property": "plasma frequency and Fermi velocity", "method": {"name": "r²SCAN", "program": "The DFT code and BoltzTraP2 26.3.1", "known_error": "In our tests on 28 metals, its plasma frequencies missed the measured ones by 13% in the median and were mostly too high, most of all in the magnets Fe and FeSn, at 1.7 and 2.6 times the measured."}, "notes": ["BoltzTraP2 interpolated the bands from 104 irreducible k-points. The sums over the Fermi surface are at 300 K, without spin–orbit coupling. The plasma frequency is Drude's, unscreened. All electrons are taken to have one mean free path λ, which isn't calculated. Correlations that make electrons heavier are left out.", "These are the figures of the magnetic order that is given, and can change much with that order.", "The remaining notes are on the crystal's structure and ground state.", "r²SCAN can give a metal moments that are too large, or that the real one lacks, and can choose the wrong order."], "values": {"plasma_frequency_eV": 5.78, "rms_fermi_velocity_1e5_m_per_s": 4.35, "resistivity_times_mean_free_path_1e-16_ohm_m2": 6.76, "spin_polarisation_of_current_percent": 21}, "structure": {"cell": {"a": 6.569}, "sites": [["Ti", "4a", 0, 0, 0], ["Ti", "4c", 0.25, 0.25, 0.25], ["Ta", "4b", 0.5, 0.5, 0.5], ["Nb", "4d", 0.75, 0.75, 0.75]], "relaxed_in": "r²SCAN", "starting_structure": "a calculated one from the Open Quantum Materials Database"}, "ground_state": {"method": "r²SCAN", "program": "dft", "energy_above_hull_meV_per_atom": 43, "magnetic_order": "ferromagnetic"}, "notes_on_the_results": {"notes": ["The mean plasma frequency is 4.49 eV for the majority spin and 3.64 eV for the minority spin, which add in squares. In these sums the two spins have 0.78 and 0.42 states per eV and atom, with root-mean-square velocities of 4.20 and 4.61 × 10⁵ m/s. With one relaxation time, the current's spin polarisation is 21%, in favour of the majority spin."]}, "run_times": {"this_property": ["r²SCAN single point with band energies, 2 runs (4 atoms, 14×14×14 k-mesh, spin-polarised): 23 s (bands at 45 k-points) and 27 s (bands at 104 k-points) on 4 vCPUs (AMD EPYC).", "r²SCAN single point with band energies (4 atoms, 14×14×14 k-mesh, bands at 320 k-points, spin-polarised): 19 s on 16 vCPUs (AMD EPYC).", "BoltzTraP2, band interpolation and Boltzmann transport, 2 runs (4 atoms): 15 s (13 bands, 45 irreducible k-points) and 15 s (11 bands, 104 irreducible k-points) on 4 vCPUs (Intel Xeon).", "Together these used 10 vCPU-minutes."]}}